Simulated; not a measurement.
{"formula": "Rh2CrAl", "space_group": "Fm-3m", "property": "Bader charges", "method": {"name": "r²SCAN, with Bader's analysis of the density", "program": "our DFT code", "known_error": "In our tests on over 100 crystals, our DFT code's and VASP's mean charges of an element differed by 0.01 e in the median, and by about 0.3 e at most, in perchlorates, where our DFT code's match a calculation with all the electrons."}, "notes": ["A Bader charge is not an oxidation state: in a salt it's usually smaller, and in an alloy it also counts how the atoms share the space.", "Our own script averages the atoms' charges, and gives any maximum of the density on a bond between two like atoms of a non-metal or metalloid to those atoms.", "Electrons between the atoms, as in an electride, count as an atom's unless the density has a maximum there.", "The remaining notes are on the crystal's structure and ground state.", "r²SCAN puts the magnetic metals Cr, Fe and Co too low in energy beside many of their compounds, so one that has been made can seem unstable, most of all where that element is among its competing phases.", "r²SCAN can give a metal moments that are too large, or that the real one lacks, and can choose the wrong order."], "caution": "The crystal's structure or ground state is in some doubt; see the notes after the results.", "values": {"mean_charges_e": {"Rh": -1.43, "Cr": 0.96, "Al": 1.91}, "mean_basin_volumes_Å3": {"Rh": 19.3, "Cr": 9.8, "Al": 5.8}}, "structure": {"cell": {"a": 6.008}, "sites": [["Rh", "8c", 0.25, 0.25, 0.25], ["Cr", "4a", 0, 0, 0], ["Al", "4b", 0.5, 0.5, 0.5]], "relaxed_in": "r²SCAN", "starting_structure": "a calculated one from the Alexandria database"}, "ground_state": {"method": "r²SCAN", "program": "our DFT code", "energy_above_hull_meV_per_atom": 17, "magnetic_order": "antiferromagnetic"}, "notes_on_the_results": {"notes": ["The remaining notes are on the crystal's structure and ground state.", "In its magnetic order, a distortion strains the crystal by up to 0.2%, which is averaged out in the structure that is given."]}, "run_times": {"this_property": ["Our DFT code, r²SCAN single point with Bader charges (8 atoms, 864 k-points, spin-polarised): 27 s on 4 vCPUs (AMD EPYC)."]}}